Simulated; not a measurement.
{"material": "amorphous Hf₂Si₂O₅N₂", "defect": "N vacancy", "method": "These results are calculated by density functional theory, in the hybrid HSE06 unless a key names another functional. The film is modelled by 6 periodic cells, with no surface, which were chosen from 12 for a low energy, a wide gap and few dangling bonds. First the learned potential PET-MAD-S 1.6 quenched them from the melt at about 70 K/ps, with springs to keep hot anions from pairing. r²SCAN then aged each by keeping whichever of over 100 local disturbances lowered it, and r²SCAN+rVV10 relaxed it to zero stress. Plain r²SCAN then relaxed its atoms once more. Each site is a random N atom of a cell. The film only relaxes about the defect, and isn't melted or annealed with it. The search can move the defect by a bond or more, and to another place at each charge. Our plane-wave PAW DFT code relaxed each charge at fixed volume and spin, first in r²SCAN (500 eV) from distorted starts and from the neighbouring charges' structures, and then in HSE06 (450 eV) from the best of those, at Γ. Spin–orbit coupling and zero-point motion are left out. Charged cells have Kumagai and Oba's correction, and vertical levels that of Gake et al., both in our own code, with the film's dielectric constants from perturbation theory in r²SCAN, at Γ in one to three of its cells.", "known_error": "In our tests, mostly on vacancies, H and main-group guests in oxides and nitrides, a site's thermodynamic level in HSE06 moved by 0.05 eV in VASP at the same structures (root mean square), by 0.2 in a cell four times as large, and by 0.2 with 60% more starts, which moved a mean of six sites by 0.1. Most hardly moved, and a few by 1 eV or more. Those starts moved HSE06's vertical levels by 0.4 eV, and formation energies in both HSE06 and r²SCAN by 0.2, apart from two sites in Si₃N₄. Where we compared them, HSE06's gaps of such cells lay from about 1.5 eV under measured ones (SiO₂ and AlN) to about 1 over (Nb₂O₅), so whether a level near an edge is in a real film's gap isn't settled.", "check_against_measurements": "We found no measured level of an identified defect in an amorphous nitride. In HSE06, eleven vertical levels in amorphous oxides were 0.9 eV from measured absorption, photoemission and detrapping energies (root mean square), which misses our bar of 0.6, though an absorption also has the attraction that these leave out. The error in a change was 1.2 eV, against 2.1 for predicting none. HSE06's thermodynamic levels in two silicate glasses failed against redox potentials in melts: under 80% of pairs were in order, and changes were worse than predicting none. A melt compensates each charge and these cells don't, and the errors follow the defect's charge, by about 1 eV for each unit.", "definitions": "A level is the Fermi level at which two relaxed charges are equal in energy, whatever barrier lies between them. A vertical level keeps the atoms of its first charge, and has no attraction between electron and hole. Each method's edges are its own highest filled and lowest empty levels of the same cell with nothing added. They can be tail states, and they and the film's own traps can lie on the miscoordinated atoms that a fast quench leaves. U is the level at which a charge gains an electron less that at which it loses one. It is given only at sites where every carrier is on or beside the defect, so its mean needn't be the difference of the mean levels. A carrier counts as spread if under about half of it lies in a sphere of 15 atoms' volume. So small a cell can't hold a shallow, hydrogen-like state. A state with no unpaired electron is spin-restricted. Each method has its own state of each charge, which is the lowest that it found, except that one with a spread carrier has to be 0.7 eV lower to count, and one with a carrier trapped elsewhere 0.5 eV. Charges that weren't tried can be lower, as the film itself can trap further carriers. A bond is any contact within 0.45 Å of the covalent radii's sum that no third atom bridges at over 80°. Formation energies have the Fermi level at the method's own valence edge, and exchange atoms with N₂ molecules. They leave out what the glass itself gained, where undoing the defect shows a gain. That as first relaxed is of the vacancy where it was made, with no search. An atom's spin or share is that in its Voronoi cell.", "charges_tried": ["+3", "+2", "+1", "0", "−1"], "site": "3 of 6", "place_angstrom": [4.33, 10.01, 3.67], "bonds_of_the_N_that_was_there_in_r2scan": "Si at 1.77, Hf at 2.07, Hf at 2.11, Hf at 2.15 Å", "the_host_cells_atoms_by_number_of_bonds_in_r2scan": {"Hf": {"5": 3, "6": 10, "7": 6, "8": 1}, "N": {"3": 8, "4": 12}, "O": {"2": 19, "3": 29, "4": 2}, "Si": {"4": 20}}, "structure_before_relaxing_made_from_the_r2scan_host": {"lattice_angstrom": [[11.173, -0.176, -0.069], [-0.179, 10.905, -0.076], [-0.07, -0.076, 11.481]], "positions_angstrom": {"Hf1": [9.82, 8.28, 0.69], "Hf2": [6.39, 10.63, 3.7], "Hf3": [3.21, 0.43, 2.74], "Hf4": [1.34, 8.07, 3.59], "Hf5": [1.79, 8.19, 10.33], "Hf6": [5.56, 7.29, 6.98], "Hf7": [5.02, 3.92, 2.46], "Hf8": [0.6, 6.17, 7.95], "Hf9": [10.5, 5.46, 2.31], "Hf10": [8.42, 5.91, 7.16], "Hf11": [3.77, 10.14, 5.66], "Hf12": [1.84, 3.45, 2.27], "Hf13": [9.34, 8.34, 8.86], "Hf14": [0.58, 10.73, 4.97], "Hf15": [7.4, 6.37, 3.82], "Hf16": [4.96, 10.08, 8.61], "Hf17": [9.96, 3.58, 8.81], "Hf18": [3.8, 6.68, 1.12], "Hf19": [6.39, 7.44, 10.22], "Hf20": [0.14, 4.32, 5.33], "N21": [3.0, 10.17, 9.88], "N22": [1.26, 10.11, 2.89], "N23": [10.41, 0.23, 6.31], "N24": [6.77, 5.69, 5.77], "N25": [5.77, 7.52, 0.62], "N26": [3.21, 7.57, 2.92], "N27": [-0.15, 3.75, 3.24], "N28": [8.05, 8.77, 10.76], "N29": [10.16, 4.67, 6.95], "N30": [0.41, 4.94, 9.56], "N31": [5.6, 9.84, 10.6], "N32": [5.9, 3.23, 7.0], "N33": [0.13, 6.4, 4.53], "N34": [2.65, 0.86, 4.87], "N35": [6.21, 8.26, 3.45], "N36": [6.58, 3.26, 1.05], "N37": [10.32, 7.41, 7.2], "N38": [2.17, 6.42, 11.23], "N39": [5.38, 3.5, 9.83], "O40": [4.33, 7.89, 5.35], "O41": [5.39, 3.59, 4.41], "O42": [4.85, 5.0, 0.46], "O43": [5.8, 5.7, 2.91], "O44": [6.05, 0.85, 8.27], "O45": [3.55, 0.02, 7.58], "O46": [10.53, 1.79, 8.65], "O47": [4.35, 5.33, 6.32], "O48": [3.27, 4.53, 8.61], "O49": [7.12, 5.39, 10.91], "O50": [9.33, 2.32, 4.76], "O51": [8.28, 7.71, 2.04], "O52": [7.72, 0.86, 0.13], "O53": [3.26, 2.95, 6.56], "O54": [5.73, 0.74, 5.55], "O55": [3.17, 4.92, 2.18], "O56": [9.19, 3.77, 10.67], "O57": [1.89, 7.54, 8.53], "O58": [3.61, 2.39, 2.49], "O59": [2.57, 3.73, 10.94], "O60": [8.31, -0.14, 4.65], "O61": [9.6, 10.22, 8.66], "O62": [3.36, 8.66, 0.29], "O63": [2.17, 3.65, 4.31], "O64": [8.97, 2.17, 2.0], "O65": [6.62, 1.28, 2.65], "O66": [8.96, 6.23, 9.4], "O67": [0.69, 4.64, 0.92], "O68": [8.75, 5.17, 3.04], "O69": [10.76, 0.79, 3.36], "O70": [9.62, 6.13, 0.47], "O71": [10.89, 8.16, 10.39], "O72": [1.35, 1.44, 1.63], "O73": [0.79, 2.49, 5.97], "O74": [1.96, 9.22, 5.37], "O75": [1.73, 5.15, 6.59], "O76": [4.94, 7.91, 8.85], "O77": [6.12, 5.7, 8.39], "O78": [7.99, 1.48, 6.75], "O79": [5.44, 9.36, 6.83], "O80": [8.77, 7.02, 5.28], "O81": [7.54, 7.78, 7.85], "O82": [10.33, 10.18, 1.06], "O83": [6.92, 9.84, 1.54], "O84": [10.72, 8.76, 4.64], "O85": [3.07, 1.92, 9.27], "O86": [7.95, 4.03, 8.35], "O87": [1.12, 0.15, 8.35], "O88": [0.06, 7.61, 2.02], "O89": [4.17, 0.23, 1.01], "Si90": [2.61, 0.43, 8.86], "Si91": [5.66, 4.38, 5.75], "Si92": [6.31, 4.06, 8.46], "Si93": [2.3, 2.42, 5.38], "Si94": [6.02, 4.16, 11.29], "Si95": [10.72, 0.36, 7.96], "Si96": [0.38, 0.22, 2.14], "Si97": [9.03, 0.92, 5.64], "Si98": [1.39, 4.95, 10.96], "Si99": [10.34, 7.39, 5.42], "Si100": [8.78, 5.3, 10.76], "Si101": [3.14, 4.48, 7.02], "Si102": [9.96, 2.28, 3.25], "Si103": [7.15, 10.2, -0.09], "Si104": [4.07, 10.05, -0.21], "Si105": [6.72, 8.21, 1.81], "Si106": [4.5, 8.25, 3.76], "Si107": [7.47, 1.9, 1.4], "Si108": [3.61, 3.38, 9.73], "Si109": [6.37, 1.56, 6.84]}}, "gap_in_hse06_ev": 4.3, "gap_in_r2scan_ev": 3.34, "levels": [{"charges": "+3/+2", "above_valence_edge_in_hse06_ev": 2.44, "below_conduction_edge_in_hse06_ev": 1.87, "above_valence_edge_in_r2scan_ev": 1.75}, {"charges": "+2/+1", "above_valence_edge_in_hse06_ev": 2.2, "below_conduction_edge_in_hse06_ev": 2.1, "above_valence_edge_in_r2scan_ev": 1.63}, {"charges": "+1/0", "above_valence_edge_in_hse06_ev": 3.59, "below_conduction_edge_in_hse06_ev": 0.71, "above_valence_edge_in_r2scan_ev": 2.88}, {"charges": "0/−1", "above_valence_edge_in_hse06_ev": 3.32, "below_conduction_edge_in_hse06_ev": 0.98, "above_valence_edge_in_r2scan_ev": 2.76}, {"charges": "+3/+1", "above_valence_edge_in_hse06_ev": 2.32, "below_conduction_edge_in_hse06_ev": 1.98, "above_valence_edge_in_r2scan_ev": 1.69}, {"charges": "+1/−1", "above_valence_edge_in_hse06_ev": 3.46, "below_conduction_edge_in_hse06_ev": 0.85, "above_valence_edge_in_r2scan_ev": 2.82}], "vertical_levels": [{"from_charge": "+3", "to_charge": "+2", "above_valence_edge_in_hse06_ev": 3.81, "below_conduction_edge_in_hse06_ev": 0.49}, {"from_charge": "+2", "to_charge": "+3", "above_valence_edge_in_hse06_ev": 0.43, "below_conduction_edge_in_hse06_ev": 3.88}, {"from_charge": "+2", "to_charge": "+1", "above_valence_edge_in_hse06_ev": 3.19, "below_conduction_edge_in_hse06_ev": 1.11}, {"from_charge": "+1", "to_charge": "+2", "above_valence_edge_in_hse06_ev": 1.11, "below_conduction_edge_in_hse06_ev": 3.19}, {"from_charge": "+1", "to_charge": "0", "above_valence_edge_in_hse06_ev": 4.36, "below_conduction_edge_in_hse06_ev": -0.06, "notes_on_hse06": ["Here it lies within the conduction band."]}, {"from_charge": "0", "to_charge": "+1", "above_valence_edge_in_hse06_ev": 2.77, "below_conduction_edge_in_hse06_ev": 1.54}, {"from_charge": "−1", "to_charge": "0", "above_valence_edge_in_hse06_ev": 2.25, "below_conduction_edge_in_hse06_ev": 2.05}], "u_by_charge_in_hse06_ev": {"+2": -0.24, "+1": 1.39, "0": -0.28}, "neutral_formation_energy_as_first_relaxed_in_hse06_ev": 4.29, "neutral_formation_energy_as_first_relaxed_in_r2scan_ev": 4.46, "gained_by_the_glass_itself_in_r2scan_ev": 0.03, "states_in_hse06": [{"charge": "+3", "unpaired_electrons": 0, "lowest_of_the_charges_tried_at_fermi_levels": "below 2.32 eV", "formation_energy_in_hse06_ev": -4.21, "formation_energy_in_r2scan_ev": -2.07, "correction_included_in_hse06_ev": 0.93, "unpaired_electrons_tried_in_either_method": [0], "starts": {"HSE06": 1, "r²SCAN": 8}, "largest_force_ev_per_angstrom": 0.036, "relaxed_positions_of_atoms_that_moved_over_0.15_angstrom": {"Hf1": [9.98, 8.4, 0.45], "Hf2": [6.7, 10.73, 3.79], "Hf3": [3.09, 0.54, 2.49], "Hf5": [1.88, 8.18, 10.15], "Hf6": [5.51, 7.03, 7.12], "Hf7": [4.98, 3.96, 2.6], "Hf9": [10.47, 5.54, 2.16], "Hf11": [4.02, 9.88, 5.6], "Hf12": [1.78, 3.5, 2.14], "Hf14": [0.83, 10.74, 4.95], "Hf15": [7.42, 6.04, 3.98], "Hf16": [5.1, 9.97, 8.61], "Hf18": [3.65, 6.72, 1.14], "Hf19": [6.34, 7.54, 10.49], "Hf20": [0.15, 4.41, 5.21], "N21": [3.17, 10.12, 9.81], "N23": [10.83, 0.7, 6.23], "N24": [6.72, 5.65, 6.0], "N25": [5.6, 7.63, 0.85], "N26": [3.02, 7.59, 2.96], "N27": [-0.1, 3.9, 3.08], "N32": [5.92, 3.08, 6.96], "N34": [3.09, 0.71, 4.65], "N35": [5.35, 9.03, 3.57], "N36": [6.47, 3.32, 1.15], "O40": [4.2, 7.64, 5.49], "O41": [6.47, 4.14, 4.1], "O42": [4.83, 5.05, 0.67], "O43": [5.32, 6.26, 3.37], "O44": [6.29, 0.69, 8.23], "O45": [3.7, -0.14, 7.47], "O46": [10.63, 1.73, 8.79], "O47": [4.32, 5.09, 6.29], "O48": [3.21, 4.38, 8.57], "O50": [9.59, 2.6, 4.76], "O51": [7.61, 7.68, 2.82], "O53": [2.95, 2.7, 6.59], "O54": [5.94, 0.57, 5.55], "O55": [3.08, 4.94, 2.35], "O57": [1.94, 7.45, 8.38], "O58": [3.61, 2.45, 2.32], "O60": [8.65, 0.09, 4.61], "O61": [9.68, 10.17, 8.26], "O63": [4.46, 3.25, 4.62], "O64": [8.9, 2.3, 2.04], "O69": [10.8, 0.98, 3.27], "O70": [9.44, 6.32, 0.48], "O71": [10.98, 8.26, 10.28], "O73": [1.82, 3.12, 4.33], "O74": [2.11, 9.23, 5.31], "O75": [1.72, 4.99, 6.5], "O76": [5.01, 7.88, 9.02], "O77": [5.93, 5.57, 8.49], "O78": [8.19, 1.56, 6.7], "O79": [5.49, 9.15, 6.84], "O83": [7.02, 9.84, 1.7], "O84": [10.79, 8.82, 4.85], "O85": [3.18, 1.82, 9.25], "O87": [1.25, 0.09, 8.32], "O89": [4.34, 0.05, 1.11], "Si90": [2.77, 0.35, 8.76], "Si91": [5.68, 4.21, 5.62], "Si93": [3.13, 2.38, 5.01], "Si95": [10.9, 0.42, 7.92], "Si97": [9.32, 1.17, 5.62], "Si101": [3.1, 4.27, 6.98], "Si102": [10.0, 2.45, 3.17], "Si103": [7.2, 10.21, 0.06], "Si105": [6.32, 8.39, 2.17], "Si106": [4.41, 7.54, 3.89], "Si109": [6.56, 1.47, 6.86]}}, {"charge": "+2", "unpaired_electrons": 1, "carriers": "on or beside the defect", "formation_energy_in_hse06_ev": -1.78, "formation_energy_in_r2scan_ev": -0.32, "correction_included_in_hse06_ev": 0.46, "atoms_with_most_spin": [{"atom": "Hf11", "spin": 0.32, "from_where_the_vacancy_was_made_angstrom": 2.0, "bonds": "O at 2.02, O at 2.05, O at 2.08, N at 2.28, O at 2.31, O at 2.38 Å"}, {"atom": "Hf2", "spin": 0.23, "from_where_the_vacancy_was_made_angstrom": 2.3, "bonds": "O at 1.93, O at 1.94, O at 2.12, N at 2.29, O at 2.36 Å"}, {"atom": "Hf3", "spin": 0.12, "from_where_the_vacancy_was_made_angstrom": 2.3, "bonds": "O at 1.94, O at 2.00, O at 2.17, N at 2.17, N at 2.19 Å"}], "unpaired_electrons_tried_in_either_method": [1], "starts": {"HSE06": 1, "r²SCAN": 22}, "largest_force_ev_per_angstrom": 0.021, "relaxed_positions_of_atoms_that_moved_over_0.15_angstrom": {"Hf2": [6.59, 10.59, 3.8], "Hf3": [3.13, 0.53, 2.58], "Hf6": [5.53, 7.13, 7.08], "Hf7": [4.99, 3.98, 2.63], "Hf9": [10.45, 5.54, 2.19], "Hf11": [3.93, 9.98, 5.64], "Hf14": [0.77, 10.75, 4.95], "Hf15": [7.35, 6.15, 3.98], "Hf20": [0.16, 4.47, 5.22], "N23": [10.75, 0.65, 6.22], "N24": [6.74, 5.72, 5.97], "N26": [3.23, 7.78, 2.92], "N27": [-0.15, 3.89, 3.12], "N34": [2.96, 0.8, 4.75], "N36": [6.48, 3.28, 1.19], "O40": [4.33, 7.73, 5.37], "O41": [6.51, 4.16, 4.14], "O42": [4.84, 5.0, 0.68], "O43": [5.25, 6.05, 3.28], "O44": [6.23, 0.75, 8.25], "O47": [4.34, 5.18, 6.31], "O50": [9.52, 2.54, 4.76], "O53": [2.94, 2.81, 6.64], "O54": [5.9, 0.62, 5.57], "O55": [3.03, 4.99, 2.33], "O60": [8.53, 0.03, 4.64], "O61": [9.67, 10.18, 8.32], "O63": [4.46, 3.29, 4.66], "O69": [10.82, 0.95, 3.31], "O73": [1.83, 3.26, 4.38], "O77": [5.97, 5.65, 8.51], "O78": [8.15, 1.56, 6.73], "O84": [10.8, 8.83, 4.78], "O89": [4.32, 0.04, 1.13], "Si91": [5.69, 4.26, 5.63], "Si93": [3.1, 2.46, 5.06], "Si95": [10.87, 0.42, 7.91], "Si97": [9.23, 1.12, 5.62], "Si106": [4.66, 7.52, 3.79], "Si109": [6.51, 1.51, 6.86]}}, {"charge": "+1", "unpaired_electrons": 0, "carriers": "on or beside the defect", "lowest_of_the_charges_tried_at_fermi_levels": "above 2.32 eV and below 3.46 eV", "formation_energy_in_hse06_ev": 0.42, "formation_energy_in_r2scan_ev": 1.31, "correction_included_in_hse06_ev": 0.08, "other_minima": [{"uncorrected_energy_over_this_in_hse06_ev": 0.93, "unpaired_electrons": 2}], "unpaired_electrons_tried_in_either_method": [0, 2], "starts": {"HSE06": 2, "r²SCAN": 30}, "largest_force_ev_per_angstrom": 0.01, "relaxed_positions_of_atoms_that_moved_over_0.15_angstrom": {"Hf6": [5.5, 7.14, 7.07], "Hf7": [4.97, 3.94, 2.64], "Hf11": [3.92, 10.01, 5.59], "Hf14": [0.75, 10.77, 4.93], "Hf15": [7.32, 6.14, 3.99], "Hf20": [0.15, 4.48, 5.23], "N23": [10.71, 0.63, 6.21], "N24": [6.72, 5.72, 5.99], "N26": [3.22, 7.73, 2.9], "N27": [-0.17, 3.87, 3.13], "N34": [2.86, 0.84, 4.86], "N36": [6.5, 3.27, 1.19], "O40": [4.33, 7.73, 5.35], "O41": [6.5, 4.14, 4.16], "O42": [4.85, 4.98, 0.68], "O43": [5.22, 6.02, 3.3], "O44": [6.25, 0.76, 8.28], "O45": [3.68, 0.0, 7.52], "O50": [9.49, 2.5, 4.75], "O53": [2.9, 2.86, 6.68], "O54": [5.88, 0.66, 5.6], "O55": [3.05, 4.93, 2.31], "O60": [8.44, 0.01, 4.67], "O61": [9.68, 10.19, 8.34], "O63": [4.43, 3.31, 4.71], "O69": [10.84, 0.91, 3.32], "O73": [1.81, 3.31, 4.41], "O77": [5.97, 5.67, 8.53], "O78": [8.14, 1.58, 6.75], "Si91": [5.67, 4.26, 5.65], "Si93": [3.06, 2.49, 5.11], "Si95": [10.86, 0.43, 7.89], "Si97": [9.17, 1.1, 5.62], "Si106": [4.66, 7.52, 3.78]}}, {"charge": "0", "unpaired_electrons": 1, "carriers": "on or beside the defect", "formation_energy_in_hse06_ev": 4.02, "formation_energy_in_r2scan_ev": 4.19, "atoms_with_most_spin": [{"atom": "Hf11", "spin": 0.39, "from_where_the_vacancy_was_made_angstrom": 1.9, "bonds": "O at 2.12, O at 2.16, O at 2.19, O at 2.28, N at 2.31, O at 2.38 Å"}, {"atom": "Hf2", "spin": 0.26, "from_where_the_vacancy_was_made_angstrom": 2.1, "bonds": "O at 1.99, O at 2.01, O at 2.20, N at 2.33, O at 2.37 Å"}], "other_minima": [{"uncorrected_energy_over_this_in_hse06_ev": 0.27, "unpaired_electrons": 1}], "unpaired_electrons_tried_in_either_method": [1], "starts": {"HSE06": 2, "r²SCAN": 27}, "largest_force_ev_per_angstrom": 0.02, "relaxed_positions_of_atoms_that_moved_over_0.15_angstrom": {"Hf2": [6.44, 10.51, 3.81], "Hf3": [3.37, 0.39, 2.75], "Hf6": [5.47, 7.15, 7.07], "Hf7": [4.96, 3.93, 2.65], "Hf11": [4.01, 10.07, 5.5], "Hf14": [0.77, 10.78, 4.92], "Hf15": [7.29, 6.13, 4.01], "Hf20": [0.13, 4.49, 5.22], "N23": [10.7, 0.62, 6.21], "N24": [6.71, 5.72, 6.01], "N26": [3.24, 7.73, 2.9], "N27": [-0.2, 3.88, 3.13], "N34": [2.83, 0.88, 4.85], "N36": [6.49, 3.27, 1.21], "O40": [4.33, 7.71, 5.37], "O41": [6.5, 4.13, 4.18], "O42": [4.85, 4.98, 0.69], "O43": [5.2, 5.98, 3.32], "O44": [6.26, 0.77, 8.3], "O45": [3.7, 0.0, 7.51], "O50": [9.49, 2.51, 4.77], "O53": [2.87, 2.88, 6.69], "O55": [3.04, 4.93, 2.29], "O60": [8.42, 0.01, 4.69], "O61": [9.69, 10.2, 8.35], "O63": [4.42, 3.33, 4.72], "O65": [6.48, 1.22, 2.75], "O69": [10.85, 0.92, 3.33], "O72": [1.25, 1.56, 1.45], "O73": [1.8, 3.36, 4.41], "O74": [2.08, 9.24, 5.25], "O77": [5.96, 5.68, 8.55], "O78": [8.14, 1.6, 6.76], "O79": [5.52, 9.2, 6.82], "O81": [7.51, 7.73, 8.02], "Si90": [2.73, 0.41, 8.77], "Si91": [5.65, 4.26, 5.66], "Si93": [3.03, 2.52, 5.11], "Si95": [10.87, 0.43, 7.89], "Si97": [9.17, 1.09, 5.62], "Si106": [4.66, 7.5, 3.79], "Si107": [7.35, 1.87, 1.54]}}, {"charge": "−1", "unpaired_electrons": 0, "carriers": "on or beside the defect", "lowest_of_the_charges_tried_at_fermi_levels": "above 3.46 eV", "formation_energy_in_hse06_ev": 7.34, "formation_energy_in_r2scan_ev": 6.95, "correction_included_in_hse06_ev": 0.2, "shortest_new_or_shortened_unbridged_contacts_between_the_films_cations": ["Hf11–Si106 at 2.66 Å", "Hf2–Hf3 at 3.51 Å"], "unpaired_electrons_tried_in_either_method": [0], "starts": {"HSE06": 1, "r²SCAN": 25}, "largest_force_ev_per_angstrom": 0.008, "relaxed_positions_of_atoms_that_moved_over_0.15_angstrom": {"Hf6": [5.61, 7.05, 7.06], "Hf9": [10.37, 5.54, 2.39], "Hf11": [3.76, 10.33, 5.46], "Hf15": [7.16, 6.45, 4.02], "Hf16": [4.8, 9.86, 8.52], "N24": [6.95, 5.35, 5.86], "N26": [3.32, 7.69, 3.07], "N32": [5.89, 3.02, 7.09], "N34": [2.54, 0.94, 4.77], "N35": [6.24, 8.43, 3.32], "O40": [5.26, 7.11, 5.08], "O44": [6.13, 0.51, 8.23], "O47": [4.44, 5.17, 6.43], "O51": [8.35, 7.88, 1.95], "O68": [8.64, 5.38, 3.14], "O76": [4.95, 7.76, 8.94], "O77": [6.18, 5.55, 8.44], "O79": [4.93, 8.98, 6.76], "Si91": [5.72, 4.18, 5.83], "Si92": [6.35, 3.91, 8.5], "Si106": [4.64, 8.25, 4.04], "Si109": [6.4, 1.37, 6.9]}}]}